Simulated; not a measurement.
{"formula": "GaPO4", "space_group": "P3_121", "property": "spin–orbit splittings at the band edges", "method": {"name": "r²SCAN with spin–orbit coupling", "program": "dft", "known_error": "In our tests on 11 semiconductors with no atom heavier than tellurium, r²SCAN's split-off energies were typically 5% under the measured ones (in Carrier and Wei, arXiv:cond-mat/0403409), while its gaps are usually too narrow, and its spin splittings have had only one test against measurement (Sakano et al., arXiv:1205.3005)."}, "notes": ["The bands, and so the gap, were made self-consistent with spin–orbit coupling, with no atom moved.", "Coordinates of k are in the reciprocal axes of the conventional cell.", "The remaining notes are on the crystal's structure and ground state.", "The gap in r²SCAN is typically 20 to 30% too narrow, by our tests."], "structure": {"cell": {"a": 4.905, "c": 11.081}, "sites": [["Ga", "3a", 0.4562, 0, "1/3"], ["P", "3b", 0.4561, 0, "5/6"], ["O", "6c", 0.0887, 0.681, 0.2746], ["O", "6c", 0.1345, 0.726, 0.7951]], "relaxed_in": "r²SCAN", "starting_structure": "a measured one from the Crystallography Open Database"}, "values": {"r²SCAN_gap_without_the_coupling_eV": 5.41, "r²SCAN_gap_with_the_coupling_eV": 5.41, "valence_top_at": "near k = (0.37, 0.25, 0)", "conduction_bottom_at": "Γ", "valence_spin_splitting_meV": 1, "conduction_spin_splitting_meV": 0, "conduction_spin_splitting_coefficient_α_eV_Å": "under 0.05"}, "measured": ["Measured: band gap 7.1 eV."], "ground_state": {"method": "r²SCAN", "program": "dft", "energy_above_hull_meV_per_atom": 0, "magnetic_order": "none"}, "notes_on_the_results": {"notes": ["Without the coupling, neither edge is a threefold level that lies clear of the other bands, so no split-off energy is given.", "Spins at the valence edge: the band's two branches lie within 1 meV of each other. The edge is a valley away from the k-points at which time reversal makes them meet, so it has no Rashba coefficient. Of such points the band comes nearest to the edge at M, 4.7 meV lower, near which its branches part by 2αk, with α of 0.06 eV Å roughly along [2 1 1] and next to nothing across it.", "Spins at the conduction edge: the band's two branches lie within 1 meV of each other. Near Γ they have no splitting that is linear in k, or one with a coefficient under 0.05 eV Å."]}, "run_times": {"this_property": ["r²SCAN+SOC single point with band energies (18 atoms, 50 k-points, with a search for the band edges): 1.8 min on 16 vCPUs (AMD EPYC)."]}}